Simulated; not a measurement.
{"formula": "Zr5Co2Cu", "space_group": "I4/mcm", "property": "relaxed structure and formation energy", "method": {"name": "r²SCAN", "program": "dft", "known_error": "On magnetic metals in our tests, it missed measured formation enthalpies by 0.08 eV per atom and volumes by 2% on average. Its competing phases and elements may have used any of our builds. Put on one zero, their energies agreed within 0.13 meV per atom in nine of ten, but about one magnetic run in fifty ended in another state."}, "notes": ["A learned potential took the relaxation's first steps, and DFT finished it. No distortion of lower symmetry was looked for, except any that an order of spins or orbitals brings, so the crystal may be unstable against one.", "The hull is built from a list of measured and predicted phases of these elements, in the same method. Most of those were relaxed by a learned potential and then loosely by DFT, which in a few left the potential's cell as it was.", "In our tests the cohesive energies of 22 transition metals missed by 0.4 eV per atom on average, and a compound carries its elements' errors in proportion.", "The states at the Fermi level are averaged over about 0.1 eV.", "A label such as Zr1 counts that element's sites, in the structure's order.", "The formation energy is relative to ω-Zr (lower in r²SCAN than its usual form), ferromagnetic fcc Co (lower in r²SCAN than its usual form) and fcc Cu.", "Our list of phases has no other structure of this formula, so none was compared.", "r²SCAN puts the magnetic metals Cr, Fe and Co too low in energy beside many of their compounds, so one that has been made can seem unstable, most of all where that element is among its competing phases. In our tests, the formation energies of CoSb, Co₂P, Zr₂Co, HfCo₂, FeGe, FeSi and Cr₃Si lay about 0.1 to 0.2 eV per atom above measured ones, but those of Pt's alloys with Cr or Fe (CrPt₃, FePt, FePt₃ and Fe₃Pt) lay about as far below."], "caution": "Some of these results are doubtful; see the notes after them.", "structure": {"cell": {"a": 7.287, "c": 11.03}, "sites": [["Zr", "4c", 0, 0, 0], ["Zr", "16l", 0.1564, 0.6564, 0.1433], ["Co", "8h", 0.3693, 0.8693, 0], ["Cu", "4a", 0, 0, 0.25]], "relaxed_in": "r²SCAN", "before_relaxation": {"source": "a calculated one from the Alexandria database", "space_group": "I4/mcm", "cell": {"a": 7.25, "c": 11.277}, "sites": [["Zr", "4c", 0, 0, 0], ["Zr", "16l", 0.1579, 0.6579, 0.1432], ["Co", "8h", 0.3724, 0.8724, 0], ["Cu", "4a", 0, 0, 0.25]]}}, "values": {"formation_energy_eV_per_atom": -0.126, "energy_above_hull_meV_per_atom": 81, "cohesive_energy_eV_per_atom": 5.35, "band_gap_eV": 0.0, "states_at_fermi_level_per_eV_per_atom": 0.69, "unenhanced_sommerfeld_coefficient_mJ_per_K2_per_mol_of_atoms": 1.62, "density_g_per_cm3": 7.23, "volume_Å3_per_atom": 18.3, "magnetic_order": "antiferromagnetic", "kind_of_order_is_decided_in_this_method": true, "net_moment_μB_per_formula_unit": 0.0, "dimensions_of_bonding": 3, "is_polar": false, "nearest_neighbours_Å": {"Zr–Co": 2.63, "Zr–Cu": 2.76}, "neighbours": {"Zr1": "2 Cu at 2.76 Å, 4 Co at 2.85 Å and 8 Zr at 3.17 Å", "Zr2": "3 Co (2 at 2.63 and 1 at 2.70 Å), 2 Cu at 2.99 Å and 7 Zr at 3.04 to 3.28 Å", "Co": "8 Zr (4 at 2.63, 2 at 2.70 and 2 at 2.85 Å) and 1 Co at 2.69 Å", "Cu": "10 Zr (2 at 2.76 and 8 at 2.99 Å)"}, "shortest_distances_of_other_pairs_Å": {"Co–Cu": 3.97}, "lowest_mixture_of_other_formulas": [{"formula": "ZrCo", "space_group": "Pm-3m", "share_of_atoms": 0.5, "formation_energy_eV_per_atom": -0.318, "structure_is_from": "the Materials Project"}, {"formula": "Zr2Cu", "space_group": "I4/mmm", "share_of_atoms": 0.375, "formation_energy_eV_per_atom": -0.128, "structure_is_from": "the Materials Project"}, {"formula": "Zr", "share_of_atoms": 0.125}], "energy_above_that_mixture_meV_per_atom": 81}, "notes_on_the_results": {"notes": ["DFT often gives a metal weak moments that the real one lacks, so this one's may not be real."]}, "run_times": {"relaxation_and_ground_state": ["The learned potential PET-OMat, first guess at the structure, which DFT may not use (16 atoms): 10 s on 4 vCPUs (AMD EPYC).", "r²SCAN single point, 7 runs (16 atoms): from 12 s (32 k-points, spin-polarised) to 57 s (5×5×5 k-mesh, spin-polarised, light settings) on 4 vCPUs, summing to 4.1 min.", "r²SCAN single point, 8 runs (spin-polarised): from 12 s (16 atoms, 5×5×5 k-mesh, light settings) to 96 s (32 atoms, 150 k-points) on 16 vCPUs, summing to 6.0 min.", "r²SCAN relaxation, 5 runs (spin-polarised, 5 steps): from 21 s to 75 s (both of those: 16 atoms, 5×5×5 k-mesh) on 16 vCPUs, summing to 3.7 min.", "r²SCAN single point with band energies (32 atoms, 150 k-points, bands at 63 k-points, spin-polarised): 2.0 min on 16 vCPUs (AMD EPYC).", "Together these used 3.4 vCPU-hours."]}}